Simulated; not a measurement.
{"series": "the O vacancy + H₂ → 2 H on its cations, at the vacancy that O74 leaves in a stack of amorphous Al₂O₃ on amorphous InGa₃Zn₂O₈, and in stacks made from the same glass, by the channel's share of In among In and Ga", "what_changes": "the channel's share of In among In and Ga, and with it the glass's own bonds and built-in field, as it rearranged when its cations were replaced. So a change between members is partly an accident of this small cell, and needn't have the sign of the mean over a film", "about": "These values are gathered from the members' own records, and the series may have further members that aren't given here. A pair of members is compared in the methods that have both. The methods disagree on it if two put it in opposite orders, each by more than any stated margin, and it's otherwise too close to tell if one is within that margin. Signs are counted likewise. A percentage is null where the mean size is within the margin. Agreement between methods doesn't show that they're right.", "quantities": [{"quantity": "the barrier from the start, in eV", "methods_and_checks": ["Plane-wave PAW DFT, with waves that fade out about a cutoff of 510 eV and end at 561, the one k-point (¼, ¼, ¼) and 0.01 eV of Gaussian smearing. A learned potential proposed each route, and r²SCAN and HSE06 each relaxed its ends and its elastic band, unless a member's note says otherwise. The other hybrids are single points on HSE06's path, and the other functionals on r²SCAN's. Each member has its own lowest route, so the partner atoms can differ, as well as what the series changes. A route has a start and an end. Each is this route's own local minimum, with the reactants or the products side by side, and their lowest form can lie well under it. A site alone was relaxed once from the clean stack's structure, with no search for lower forms. Against 10 measured activation energies of H₂'s reaction with dangling bonds and of the H's loss, with zero-point terms, HSE06 was 0.35 eV off on average (16% of their size). That missed our marks, but beat predicting no change between like cases. The others' mean misses were: HISS 0.36 eV (17%), r²SCAN 0.39 eV (18%). At the Si and Ge of a channel, its barriers counted from H₂ in the gas were on average 0.33 eV too low (21%), and its energies to free an H atom 0.48 eV too high (18%). Some of the measured barriers count from H₂ dissolved in the oxide, which could move that first error by 0.1 eV (6%) either way. Those are all in Si, SiGe, SiC or SiO₂, and no other material's, passivant's or step's energy was checked."], "members": [{"member": "25%: a vacancy of O, with amorphous InGa₃Zn₂O₈", "note": "The two paths differ in whether Zn53–O253 changes, so some of the functionals' spread may come from that.", "HSE06": 1.1, "HISS": 1.16, "r²SCAN": 1.05, "r²SCAN+rVV10": 1.05, "RPBE": 1.13}, {"member": "50%: a vacancy of O, with amorphous InGaZnO₄", "note": "In r²SCAN the start's H₂ is stretched, so it is bound to the site and not free. In r²SCAN an atom over 5 Å away moves by over 0.4 Å between the ends, so the energies may include a change in the stack itself. In r²SCAN the start lies under 0.03 eV below the top, and so is hardly a minimum. In r²SCAN another route's start, with the reactants placed otherwise, lies 0.35 eV under this one's, so the barrier from there is that much higher. The two paths differ in whether Al150–O236 changes, so some of the functionals' spread may come from that.", "HSE06": 0.04, "HISS": 0.08, "r²SCAN": 0.0, "r²SCAN+rVV10": 0.01, "RPBE": 0.01}, {"member": "75%: a vacancy of O, with amorphous In₃GaZn₂O₈", "note": "In r²SCAN another route's start, with the reactants placed otherwise, lies 0.25 eV under this one's, so the barrier from there is that much higher. The two paths differ in whether In10–O132, In6–O132, In10–H271 and In3–H271 change, so some of the functionals' spread may come from that.", "HSE06": 0.16, "HISS": 0.18, "r²SCAN": 0.15, "r²SCAN+rVV10": 0.15, "RPBE": 0.22}], "agreement": {"margin": 0.05, "all methods": {"on_each_member's_sign": {"agree": 2, "disagree": 0, "too_close_to_tell": 1}, "on_each_pair's_order": {"agree": 3, "disagree": 0}}, "HISS against HSE06": {"on_each_member's_sign": {"agree": 2, "disagree": 0, "too_close_to_tell": 1}, "on_each_pair's_order": {"agree": 3, "disagree": 0}, "mean_difference": 0.04, "mean_absolute_difference_as_percent_of_the_mean_size": 9.2, "mean_absolute_difference_in_changes_between_members_as_percent_of_their_mean_size": 3.8}, "r²SCAN against HSE06": {"on_each_member's_sign": {"agree": 2, "disagree": 0, "too_close_to_tell": 1}, "on_each_pair's_order": {"agree": 3, "disagree": 0}, "mean_difference": -0.0333, "mean_absolute_difference_as_percent_of_the_mean_size": 7.7, "mean_absolute_difference_in_changes_between_members_as_percent_of_their_mean_size": 3.8}, "r²SCAN+rVV10 against HSE06": {"on_each_member's_sign": {"agree": 2, "disagree": 0, "too_close_to_tell": 1}, "on_each_pair's_order": {"agree": 3, "disagree": 0}, "mean_difference": -0.03, "mean_absolute_difference_as_percent_of_the_mean_size": 6.9, "mean_absolute_difference_in_changes_between_members_as_percent_of_their_mean_size": 3.8}, "RPBE against HSE06": {"on_each_member's_sign": {"agree": 2, "disagree": 0, "too_close_to_tell": 1}, "on_each_pair's_order": {"agree": 3, "disagree": 0}, "mean_difference": 0.02, "mean_absolute_difference_as_percent_of_the_mean_size": 9.2, "mean_absolute_difference_in_changes_between_members_as_percent_of_their_mean_size": 8.5}}}, {"quantity": "the reverse barrier, in eV", "methods_and_checks": ["Plane-wave PAW DFT, with waves that fade out about a cutoff of 510 eV and end at 561, the one k-point (¼, ¼, ¼) and 0.01 eV of Gaussian smearing. A learned potential proposed each route, and r²SCAN and HSE06 each relaxed its ends and its elastic band, unless a member's note says otherwise. The other hybrids are single points on HSE06's path, and the other functionals on r²SCAN's. Each member has its own lowest route, so the partner atoms can differ, as well as what the series changes. A route has a start and an end. Each is this route's own local minimum, with the reactants or the products side by side, and their lowest form can lie well under it. A site alone was relaxed once from the clean stack's structure, with no search for lower forms. Against 10 measured activation energies of H₂'s reaction with dangling bonds and of the H's loss, with zero-point terms, HSE06 was 0.35 eV off on average (16% of their size). That missed our marks, but beat predicting no change between like cases. The others' mean misses were: HISS 0.36 eV (17%), r²SCAN 0.39 eV (18%). At the Si and Ge of a channel, its barriers counted from H₂ in the gas were on average 0.33 eV too low (21%), and its energies to free an H atom 0.48 eV too high (18%). Some of the measured barriers count from H₂ dissolved in the oxide, which could move that first error by 0.1 eV (6%) either way. Those are all in Si, SiGe, SiC or SiO₂, and no other material's, passivant's or step's energy was checked."], "members": [{"member": "25%: a vacancy of O, with amorphous InGa₃Zn₂O₈", "note": "The two paths differ in whether Zn53–O253 changes, so some of the functionals' spread may come from that.", "HSE06": 1.28, "HISS": 1.47, "r²SCAN": 1.16, "r²SCAN+rVV10": 1.15, "RPBE": 0.94}, {"member": "50%: a vacancy of O, with amorphous InGaZnO₄", "note": "In r²SCAN the start's H₂ is stretched, so it is bound to the site and not free. In r²SCAN an atom over 5 Å away moves by over 0.4 Å between the ends, so the energies may include a change in the stack itself. In r²SCAN the start lies under 0.03 eV below the top, and so is hardly a minimum. In r²SCAN another route's start, with the reactants placed otherwise, lies 0.35 eV under this one's, so the barrier from there is that much higher. The two paths differ in whether Al150–O236 changes, so some of the functionals' spread may come from that.", "HSE06": 1.5, "HISS": 1.7, "r²SCAN": 1.51, "r²SCAN+rVV10": 1.51, "RPBE": 1.39}, {"member": "75%: a vacancy of O, with amorphous In₃GaZn₂O₈", "note": "In r²SCAN another route's start, with the reactants placed otherwise, lies 0.25 eV under this one's, so the barrier from there is that much higher. The two paths differ in whether In10–O132, In6–O132, In10–H271 and In3–H271 change, so some of the functionals' spread may come from that.", "HSE06": 0.99, "HISS": 1.18, "r²SCAN": 0.91, "r²SCAN+rVV10": 0.89, "RPBE": 0.7}], "agreement": {"margin": 0.05, "all methods": {"on_each_member's_sign": {"agree": 3, "disagree": 0}, "on_each_pair's_order": {"agree": 3, "disagree": 0}}, "HISS against HSE06": {"on_each_member's_sign": {"agree": 3, "disagree": 0}, "on_each_pair's_order": {"agree": 3, "disagree": 0}, "mean_difference": 0.193, "mean_absolute_difference_as_percent_of_the_mean_size": 15.4, "mean_absolute_difference_in_changes_between_members_as_percent_of_their_mean_size": 2.0}, "r²SCAN against HSE06": {"on_each_member's_sign": {"agree": 3, "disagree": 0}, "on_each_pair's_order": {"agree": 3, "disagree": 0}, "mean_difference": -0.0633, "mean_absolute_difference_as_percent_of_the_mean_size": 5.6, "mean_absolute_difference_in_changes_between_members_as_percent_of_their_mean_size": 25.5}, "r²SCAN+rVV10 against HSE06": {"on_each_member's_sign": {"agree": 3, "disagree": 0}, "on_each_pair's_order": {"agree": 3, "disagree": 0}, "mean_difference": -0.0733, "mean_absolute_difference_as_percent_of_the_mean_size": 6.4, "mean_absolute_difference_in_changes_between_members_as_percent_of_their_mean_size": 27.5}, "RPBE against HSE06": {"on_each_member's_sign": {"agree": 3, "disagree": 0}, "on_each_pair's_order": {"agree": 3, "disagree": 0}, "mean_difference": -0.247, "mean_absolute_difference_as_percent_of_the_mean_size": 19.6, "mean_absolute_difference_in_changes_between_members_as_percent_of_their_mean_size": 45.1}}}, {"quantity": "the reaction energy, in eV", "methods_and_checks": ["Plane-wave PAW DFT, with waves that fade out about a cutoff of 510 eV and end at 561, the one k-point (¼, ¼, ¼) and 0.01 eV of Gaussian smearing. A learned potential proposed each route, and r²SCAN and HSE06 each relaxed its ends and its elastic band, unless a member's note says otherwise. The other hybrids are single points on HSE06's path, and the other functionals on r²SCAN's. Each member has its own lowest route, so the partner atoms can differ, as well as what the series changes. A route has a start and an end. Each is this route's own local minimum, with the reactants or the products side by side, and their lowest form can lie well under it. A site alone was relaxed once from the clean stack's structure, with no search for lower forms. Against 10 measured activation energies of H₂'s reaction with dangling bonds and of the H's loss, with zero-point terms, HSE06 was 0.35 eV off on average (16% of their size). That missed our marks, but beat predicting no change between like cases. The others' mean misses were: HISS 0.36 eV (17%), r²SCAN 0.39 eV (18%). At the Si and Ge of a channel, its barriers counted from H₂ in the gas were on average 0.33 eV too low (21%), and its energies to free an H atom 0.48 eV too high (18%). Some of the measured barriers count from H₂ dissolved in the oxide, which could move that first error by 0.1 eV (6%) either way. Those are all in Si, SiGe, SiC or SiO₂, and no other material's, passivant's or step's energy was checked."], "members": [{"member": "25%: a vacancy of O, with amorphous InGa₃Zn₂O₈", "note": "The two paths differ in whether Zn53–O253 changes, so some of the functionals' spread may come from that.", "HSE06": -0.18, "HISS": -0.31, "r²SCAN": -0.12, "r²SCAN+rVV10": -0.1, "RPBE": 0.19}, {"member": "50%: a vacancy of O, with amorphous InGaZnO₄", "note": "In r²SCAN the start's H₂ is stretched, so it is bound to the site and not free. In r²SCAN an atom over 5 Å away moves by over 0.4 Å between the ends, so the energies may include a change in the stack itself. In r²SCAN the start lies under 0.03 eV below the top, and so is hardly a minimum. In r²SCAN another route's start, with the reactants placed otherwise, lies 0.35 eV under this one's, so the barrier from there is that much higher. The two paths differ in whether Al150–O236 changes, so some of the functionals' spread may come from that.", "HSE06": -1.46, "HISS": -1.62, "r²SCAN": -1.5, "r²SCAN+rVV10": -1.51, "RPBE": -1.38}, {"member": "75%: a vacancy of O, with amorphous In₃GaZn₂O₈", "note": "In r²SCAN another route's start, with the reactants placed otherwise, lies 0.25 eV under this one's, so the barrier from there is that much higher. The two paths differ in whether In10–O132, In6–O132, In10–H271 and In3–H271 change, so some of the functionals' spread may come from that.", "HSE06": -0.83, "HISS": -0.99, "r²SCAN": -0.76, "r²SCAN+rVV10": -0.74, "RPBE": -0.48}], "agreement": {"margin": 0.05, "all methods": {"on_each_member's_sign": {"agree": 2, "disagree": 1}, "on_each_pair's_order": {"agree": 3, "disagree": 0}}, "HISS against HSE06": {"on_each_member's_sign": {"agree": 3, "disagree": 0}, "on_each_pair's_order": {"agree": 3, "disagree": 0}, "mean_difference": -0.15, "mean_absolute_difference_as_percent_of_the_mean_size": 18.2, "mean_absolute_difference_in_changes_between_members_as_percent_of_their_mean_size": 2.3}, "r²SCAN against HSE06": {"on_each_member's_sign": {"agree": 3, "disagree": 0}, "on_each_pair's_order": {"agree": 3, "disagree": 0}, "mean_difference": 0.03, "mean_absolute_difference_as_percent_of_the_mean_size": 6.9, "mean_absolute_difference_in_changes_between_members_as_percent_of_their_mean_size": 8.6}, "r²SCAN+rVV10 against HSE06": {"on_each_member's_sign": {"agree": 3, "disagree": 0}, "on_each_pair's_order": {"agree": 3, "disagree": 0}, "mean_difference": 0.04, "mean_absolute_difference_as_percent_of_the_mean_size": 8.9, "mean_absolute_difference_in_changes_between_members_as_percent_of_their_mean_size": 10.9}, "RPBE against HSE06": {"on_each_member's_sign": {"agree": 2, "disagree": 1}, "on_each_pair's_order": {"agree": 3, "disagree": 0}, "mean_difference": 0.267, "mean_absolute_difference_as_percent_of_the_mean_size": 32.4, "mean_absolute_difference_in_changes_between_members_as_percent_of_their_mean_size": 22.7}}}, {"quantity": "the top's height over the separated reactants, with the site neutral, any molecule in the gas and any carrier at the band edge of the material that each member names, in eV", "methods_and_checks": ["Plane-wave PAW DFT, with waves that fade out about a cutoff of 510 eV and end at 561, the one k-point (¼, ¼, ¼) and 0.01 eV of Gaussian smearing. A learned potential proposed each route, and r²SCAN and HSE06 each relaxed its ends and its elastic band, unless a member's note says otherwise. The other hybrids are single points on HSE06's path, and the other functionals on r²SCAN's. Each member has its own lowest route, so the partner atoms can differ, as well as what the series changes. A route has a start and an end. Each is this route's own local minimum, with the reactants or the products side by side, and their lowest form can lie well under it. A site alone was relaxed once from the clean stack's structure, with no search for lower forms. Against 10 measured activation energies of H₂'s reaction with dangling bonds and of the H's loss, with zero-point terms, HSE06 was 0.35 eV off on average (16% of their size). That missed our marks, but beat predicting no change between like cases. The others' mean misses were: HISS 0.36 eV (17%), r²SCAN 0.39 eV (18%). At the Si and Ge of a channel, its barriers counted from H₂ in the gas were on average 0.33 eV too low (21%), and its energies to free an H atom 0.48 eV too high (18%). Some of the measured barriers count from H₂ dissolved in the oxide, which could move that first error by 0.1 eV (6%) either way. Those are all in Si, SiGe, SiC or SiO₂, and no other material's, passivant's or step's energy was checked."], "members": [{"member": "25%: a vacancy of O, with amorphous InGa₃Zn₂O₈", "note": "The two paths differ in whether Zn53–O253 changes, so some of the functionals' spread may come from that.", "HSE06": 1.54, "HISS": 1.53, "r²SCAN": 1.4, "r²SCAN+rVV10": 1.29, "RPBE": 1.98}, {"member": "50%: a vacancy of O, with amorphous InGaZnO₄", "note": "In r²SCAN the start's H₂ is stretched, so it is bound to the site and not free. In r²SCAN an atom over 5 Å away moves by over 0.4 Å between the ends, so the energies may include a change in the stack itself. In r²SCAN the start lies under 0.03 eV below the top, and so is hardly a minimum. In r²SCAN another route's start, with the reactants placed otherwise, lies 0.35 eV under this one's, so the barrier from there is that much higher. The two paths differ in whether Al150–O236 changes, so some of the functionals' spread may come from that.", "HSE06": 1.15, "HISS": 1.12, "r²SCAN": 1.04, "r²SCAN+rVV10": 0.94, "RPBE": 1.58}, {"member": "75%: a vacancy of O, with amorphous In₃GaZn₂O₈", "note": "In r²SCAN another route's start, with the reactants placed otherwise, lies 0.25 eV under this one's, so the barrier from there is that much higher. The two paths differ in whether In10–O132, In6–O132, In10–H271 and In3–H271 change, so some of the functionals' spread may come from that.", "HSE06": 1.46, "HISS": 1.4, "r²SCAN": 1.39, "r²SCAN+rVV10": 1.3, "RPBE": 1.9}], "agreement": {"margin": 0.05, "all methods": {"on_each_member's_sign": {"agree": 3, "disagree": 0}, "on_each_pair's_order": {"agree": 2, "disagree": 0, "too_close_to_tell": 1}}, "HISS against HSE06": {"on_each_member's_sign": {"agree": 3, "disagree": 0}, "on_each_pair's_order": {"agree": 3, "disagree": 0}, "mean_difference": -0.0333, "mean_absolute_difference_as_percent_of_the_mean_size": 2.4, "mean_absolute_difference_in_changes_between_members_as_percent_of_their_mean_size": 12.8}, "r²SCAN against HSE06": {"on_each_member's_sign": {"agree": 3, "disagree": 0}, "on_each_pair's_order": {"agree": 2, "disagree": 0, "too_close_to_tell": 1}, "mean_difference": -0.107, "mean_absolute_difference_as_percent_of_the_mean_size": 7.7, "mean_absolute_difference_in_changes_between_members_as_percent_of_their_mean_size": 17.9}, "r²SCAN+rVV10 against HSE06": {"on_each_member's_sign": {"agree": 3, "disagree": 0}, "on_each_pair's_order": {"agree": 2, "disagree": 0, "too_close_to_tell": 1}, "mean_difference": -0.207, "mean_absolute_difference_as_percent_of_the_mean_size": 14.9, "mean_absolute_difference_in_changes_between_members_as_percent_of_their_mean_size": 23.1}, "RPBE against HSE06": {"on_each_member's_sign": {"agree": 3, "disagree": 0}, "on_each_pair's_order": {"agree": 3, "disagree": 0}, "mean_difference": 0.437, "mean_absolute_difference_as_percent_of_the_mean_size": 31.6, "mean_absolute_difference_in_changes_between_members_as_percent_of_their_mean_size": 2.6}}}]}